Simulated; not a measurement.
{"formula": "LiAlSi4O10", "space_group": "P2/c", "property": "effective masses", "method": {"name": "r²SCAN without spin–orbit coupling or phonons, as the bare bands' conductivity masses, averaged over each edge's carriers at 300 K", "program": "The DFT code and BoltzTraP2 26.3.1", "known_error": "We have no test on bands as narrow as its holes', whose masses depend strongly on the functional, and whose real carriers often hop as small polarons, while in our tests the electrons' masses of 12 semiconductors were 8% off HSE06's."}, "notes": ["A carrier's mass is the harmonic mean over directions.", "The distance to the next band is the least at one k-point, among the states within 0.1 eV of the edge.", "Coordinates of k are in the reciprocal axes of the conventional cell.", "The remaining notes are on the crystal's structure and ground state.", "The gap in r²SCAN is typically 20 to 30% too narrow, by our tests."], "structure": {"cell": {"a": 7.656, "b": 5.138, "c": 11.794, "beta": 113.05}, "sites": [["Li", "2e", 0, 0.2558, 0.25], ["Al", "2e", 0, 0.7561, 0.25], ["Si", "4g", 0.2891, 0.4836, 0.4981], ["Si", "4g", 0.2891, 0.0135, 0.1477], ["O", "2b", 0.5, 0.5, 0], ["O", "2f", 0.5, 0.9669, 0.25], ["O", "4g", 0.1333, 0.4657, 0.8616], ["O", "4g", 0.1348, 0.0219, 0.7075], ["O", "4g", 0.2522, 0.1927, 0.5368], ["O", "4g", 0.2688, 0.3077, 0.095]], "relaxed_in": "r²SCAN", "starting_structure": "a measured one from the Crystallography Open Database"}, "values": {"electron_mass_mₑ": 0.54, "electron_masses_by_direction_mₑ": {"at 5° from the normal to the bc plane": 0.55, "across that direction": 0.54}, "electron_density_of_states_mass_mₑ": 0.54, "effective_density_of_conduction_states_at_300_K_per_cm3": 9.9e+18, "conduction_bottom_at": "Γ", "distance_to_the_next_conduction_band_eV": 1.2, "hole_mass_mₑ": 6.1, "hole_masses_by_direction_mₑ": {"at 2° from a": 2.9, "at 2° from the normal to the ab plane": 12, "along b": 16}, "hole_density_of_states_mass_mₑ": 8.8, "effective_density_of_valence_states_at_300_K_per_cm3": 6.5e+20, "valence_top_at": "near k = (0.5, 0.5, −0.33)", "distance_to_the_next_valence_band_eV": 0.0}, "ground_state": {"method": "r²SCAN", "program": "dft", "energy_above_hull_meV_per_atom": 4, "magnetic_order": "none"}, "run_times": {"this_property": ["r²SCAN single point with band energies, 5 runs (32 atoms, 24 k-points): from 11 s (bands at 40 k-points) to 35 s (bands at 320 k-points) on 16 vCPUs (AMD EPYC), summing to 2.0 min.", "r²SCAN single point with band energies (32 atoms, 24 k-points, bands at 1 k-point): 12 s on 4 vCPUs (AMD EPYC).", "BoltzTraP2, band interpolation and Boltzmann transport (32 atoms, 9 bands, 509 irreducible k-points): 5 s on 4 vCPUs (AMD EPYC).", "Together these used 34 vCPU-minutes."]}}